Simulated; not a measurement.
{"formula": "Mn4BiSb3", "space_group": "Pmm2", "property": "magnetic moments under pressure", "method": {"name": "r²SCAN, from cells of slightly less and more volume with the shape and atoms relaxed, at 0 K", "program": "dft", "known_error": "In our tests of r²SCAN on three strongly magnetic metals, the net moment's fall with pressure was within 12% of the measured one in two of them, but three times too small in YFe₂, and in 29 crystals whose d ln m/d ln V was 1 or more, another meta-GGA found no magnetic order in half, and typically differed by a factor of two in the rest."}, "notes": ["r²SCAN can give V, Cr or Mn moments that are too large, or that the real metal lacks, and may then make it far too soft. In one test, on ten metals in which a third or more of the atoms were of those elements and had at least 1 μB, three bulk moduli were 24 to 43% below the measured ones, and the rest within 18%.", "The values leave out spin–orbit coupling.", "The remaining notes are on the crystal's structure and ground state.", "r²SCAN can give a metal moments that are too large, or that the real one lacks, and can choose the wrong order.", "r²SCAN's large moments on Mn made several metals' volumes over 5% too large in our tests."], "structure": {"cell": {"a": 4.191, "b": 5.869, "c": 7.251}, "sites": [["Mn", "2g", 0, 0.2533, 0], ["Mn", "2h", 0.5, 0.2541, 0.4863], ["Bi", "1a", 0, 0, 0.6607], ["Sb", "1b", 0, 0.5, 0.3288], ["Sb", "1c", 0.5, 0, 0.1586], ["Sb", "1d", 0.5, 0.5, 0.8253]], "relaxed_in": "r²SCAN", "starting_structure": "a calculated one from the Materials Project"}, "values": {"log_moment_slope_with_log_volume": 0.71, "hydrostatic_bulk_modulus_GPa": 47.8}, "ground_state": {"method": "r²SCAN", "program": "dft", "energy_above_hull_meV_per_atom": 3, "magnetic_order": "ferromagnetic"}, "notes_on_the_results": {"notes": ["With 2% less and more volume (steps of 0.02 in ln V), and the shape and atoms relaxed, in the same magnetic order, the pressure changes by +1.04 and −0.88 GPa, which is a bulk modulus of 47.8 GPa. Each 1% of volume changes a by 0.23%, b by 0.56% and c by 0.20%.", "The integral of the spin density's size, which is 2.20 μB per atom, changes by −1.42% when squeezed and by +1.44% when stretched, so d ln m/d ln V is 0.71. The net moment changes by −0.219 and +0.242 μB per formula unit."]}, "run_times": {"this_property": ["r²SCAN relaxation in a fixed cell, 8 runs (8 atoms, 480 k-points, spin-polarised): from 23 s (1 step) to 45 s (3 steps) on 16 vCPUs (AMD EPYC), summing to 4.3 min."]}}